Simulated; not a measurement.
{"material": "Ce(111) on NaF(110) (rock salt structure)", "family": "metal films on oxides and halides", "design": {"metal": "Ce(111)", "substrate": "NaF(110)"}, "method": "The DFT code. r²SCAN+rVV10 with PAW at 450 eV, with spin where the film is Fe, Co, Ni or Cr. A film of four planes (six for Ga, Sb and Bi) is strained to share a cell with the ceramic's slab, usually of up to 140 atoms. PET-MAD picks the best of 16 placings, and DFT relaxes the ceramic's upper half and the film's two nearest planes, with the rest of the film rigid. Barriers use the bulk's HSE06 band edges. Each material's crystal, surface energy and band edges were calculated once beforehand, and aren't among a design's timed runs.", "check_against_measurements": {"summary": "The work of adhesion was compared with published wetting, mostly read at second hand (Harding 1970, Ogino 1973, Li 1992, Gladkikh 2015, and others). Nearly all is of liquid drops, whose works were divided by 0.78, the median ratio of the liquids' measured tensions to the calculated surface energies. On 46 pairs, changes were 0.73 J/m² off, against 0.84 for predicting none, but changes of substrate alone were no better than predicting none, and Fe, Co and Ni on silica came out about 1 J/m² too low. So the least change is supported only for a change of metal. A single contact angle, fitted to all pairs, does better, at 0.60. Pairs that reacted in the laboratory were left out, though some are allowed here, such as Ti on MgO. The angle was not scored, and the height and the barrier are unchecked. Three pairs that were found later, on Y₂O₃ and BaTiO₃, were missed by 0.4 to 0.6 J/m², and leave those figures nearly as they are. Only 16 of the listed crystals were compared, so the rest are unchecked, as are films of Sb, Bi and compounds.", "properties": {"work of adhesion": {"bar": "missed, with an error in a change of 0.73 J/m² where at most 0.45 was allowed, and 73% of signs right where 80% were needed", "least_change_taken_as_resolved": "0.8 J/m²"}}, "failed": {"a work of adhesion's change between two substrates": "an error in a change of 0.68 J/m², against a bar of 0.45 and 0.60 for predicting no change"}}, "no_result": "A structure did not settle.", "run_times": ["search of a film's placings with PET-MAD (112 atoms): 87 s on 16 vCPUs (AMD EPYC).", "r²SCAN+rVV10 relaxation of a slab, 8 runs (40 to 112 atoms): 1,070 to 6,760 s each on 16 vCPUs (AMD EPYC, Intel Xeon).", "r²SCAN+rVV10 relaxation of a slab (72 atoms): 37 s on 16 vCPUs (AMD EPYC)."]}